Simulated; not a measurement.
{"formula": "PaOCl", "space_group": "C2/m", "property": "electric field gradients and quadrupole couplings", "method": {"name": "r²SCAN+rVV10", "program": "dft", "known_error": "In our tests on 74 crystals, none a known magnet or with a U, 83 quadrupole couplings lay typically 10% from the measured ones, but small ones can be far off, and in four salts with nearly degenerate d orbitals Fe's Mössbauer splittings were mostly 1.6 to 3 times too large."}, "notes": ["The gradients are for atoms at rest. Vzz is the tensor's principal value of largest size. A coupling is the size of eQVzz/h, for the isotope's tabulated quadrupole moment Q (Stone, IAEA, INDC(NDS)-0833, 2021).", "Spin–orbit coupling is left out, which can move the gradients at and beside Pa. In our tests it moved some heavy elements' by next to nothing, and Bi's in Bi₂Se₃ by over half.", "The remaining notes are on the crystal's structure and ground state.", "Few compounds of Pa have been made, so a missing competing phase is likelier than usual.", "A partly filled 5f shell has several states in r²SCAN, and a calculation can end in one that is up to 0.1 eV per atom above the lowest, with another gap and another ranking of the magnetic orders.", "r²SCAN puts the filled 5f levels of protactinium too high and the empty ones too low, so the real gap may be much wider than r²SCAN's, as it was by 1.5 to 2 eV in our tests of three dioxides.", "r²SCAN+rVV10 can choose the wrong magnetic order, or give one to a crystal that really has none."], "caution": "The crystal's structure or ground state is in some doubt; see the notes after the results.", "structure": {"cell": {"a": 6.776, "b": 3.915, "c": 9.63, "beta": 104.22}, "sites": [["Pa", "4i", 0.1212, 0, 0.3549], ["O", "4i", 0.1995, 0, 0.6107], ["Cl", "4i", 0.3861, 0, 0.1535]], "relaxed_in": "r²SCAN+rVV10", "starting_structure": "a calculated one from the Alexandria database"}, "values": {"sites": {"Pa": {"Vzz_1e21_V_per_m2": null}, "O": {"Vzz_1e21_V_per_m2": 1.74, "asymmetry": 0.04, "isotope": "17O", "quadrupole_coupling_size_MHz": 1.08, "highest_NQR_line_MHz": 0.323}, "Cl": {"Vzz_1e21_V_per_m2": 0.41, "asymmetry": 0.49, "isotope": "35Cl", "quadrupole_coupling_size_MHz": 0.809, "highest_NQR_line_MHz": 0.42}}}, "ground_state": {"method": "r²SCAN+rVV10", "program": "dft", "energy_above_hull_meV_per_atom": 34, "magnetic_order": "antiferromagnetic"}, "notes_on_the_results": {"notes": ["In 10²¹ V/m², Vzz comes out as +29.9 (asymmetry 0.05) at Pa. That isn't given as a value, since the f shell may be partly filled, and this calculation can't be relied on for which of its orbitals are filled.", "By Löwdin's projections, Cl's p orbital along the axis of Vzz holds 1.78 electrons, and the two across it 1.78 each on average. These counts move charge from anions to cations, so they compare only between sites with like neighbours, and to about 0.03 electron. In our tests an imbalance of under 0.2 electron followed the gradient poorly.", "The gradients are those of the magnetic state, whose order, uneven filling of the orbitals or slight distortion can give a site a gradient or an asymmetry that the structure's symmetry forbids. Where it makes a site's atoms differ, the largest is given. Vzz runs from +0.28 to +0.41 at Cl, from +28.2 to +29.9 at Pa and from +0.77 to +1.74 at O. An NQR line leaves out the hyperfine field of that order, which would split it.", "The remaining notes are on the crystal's structure and ground state.", "The crystal's relaxation moved far from the starting structure.", "The ground state's moments on protactinium are the spins alone, without the orbital moments that spin–orbit coupling brings. The real moments on protactinium, and their order, may be quite different, or they may vanish.", "In its magnetic order, a distortion shifts atoms by up to 0.04 Å, which is averaged out in the structure that is given."]}, "run_times": {"this_property": ["r²SCAN+rVV10 single point with electric field gradients (24 atoms, 216 k-points, spin-polarised): 3.4 min on 16 vCPUs (Intel Xeon).", "r²SCAN+rVV10 single point (24 atoms, 216 k-points, spin-polarised): 3.3 min on 16 vCPUs (Intel Xeon).", "Together these used 1.8 vCPU-hours."]}}